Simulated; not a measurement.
{"material": "amorphous SiO₂/largely crystalline HfO₂ with an oxide layer of 50% Ba and 50% Bi", "family": "dipole layers between amorphous silica and largely crystalline hafnia", "design": {"dopant": "Ba", "codopant": "Bi", "share": 50}, "added_cations_1e14_per_cm2": {"Ba": 3.63, "Bi": 3.63}, "method": "Learned potentials made this structure. NEP89 quenched the two films, and PET-MAD relaxed them, and then, with every mass set to 25 u, melted the middle of the stack at 5000 K, held it at 3200 K for 4.5 ps, cooled it to 1400 K in 9 ps and then to 100 K, and relaxed it. r²SCAN at 500 eV (PAW, Γ point, dipole correction) then relaxed it for up to 12 steps, towards 0.12 eV/Å. Atoms tagged 0 stayed where the potentials put them, and those tagged 2 moved as one body. The undoped stacks' and crystalline oxides' values were calculated beforehand in the DFT code, with the same PAW files. A threshold shift is the vacuum step of a blank, which is the same stack with a layer of HfO₂, less this stack's.", "check_against_measurements": "This method missed its check: for six elements, differences between mean shifts were 0.32 V off, where 0.25 was allowed and predicting no change gives 0.44. That supports a large change's direction, and not its size. The other quantities are unchecked. No measured shift was compared for Ba. No measured shift was compared for Bi.", "limits": "There is no silicon channel, gate metal or fixed charge, and the layer was put at the interface by hand. The potentials have no explicit long-range electrostatics. PET-MAD's energies favour large dipoles more than r²SCAN's do, so it probably exaggerates differences between layers. The slab's free faces can set its gap. The melt's height is fixed by an assumed volume for each oxide, which the added thickness mostly repeats.", "note": "This is one small glass. Its step scatters from glass to glass by 0.6 to 1.2 V, depending on the layer, so only the mean of many is a prediction. A state's shares are as the DFT code divides it among the atoms, and another division would give other shares.", "zero_of_the_shifts": "The blank only adds HfO₂ to HfO₂, which should shift nothing, yet its vacuum step lies 0.26 ± 0.05 V from that of the stack with no layer, for an unknown cause. So the zero of these shifts is unsure by about that much, and those from the blank were mostly more negative than the measured ones.", "threshold_shift_of_all_cells_V": {"mean": -1.156, "standard_error": 0.077, "cells": 127, "mean_from_the_stack_with_no_layer": -0.893}, "r2SCAN": {"vacuum_step_hafnia_less_silica_eV": -0.507, "slab_gap_eV": 3.306, "highest_filled_state_shares": {"Si": 0.0, "O": 0.94, "Hf": 0.05, "Bi": 0.0, "Ba": 0.0}, "lowest_empty_state_shares": {"Si": 0.01, "O": 0.45, "Hf": 0.07, "Bi": 0.4, "Ba": 0.07}, "threshold_shift_V": -1.585, "largest_force_left_eV_per_angstrom": 0.099, "dopants": {"Ba": {"effective_coordination_number": 6.36, "oxygen_bond_angstrom": 2.73, "share_of_its_oxygens_on_Si": 0.59, "share_of_its_oxygens_on_Hf": 0.45}, "Bi": {"effective_coordination_number": 3.28, "oxygen_bond_angstrom": 2.156, "share_of_its_oxygens_on_Si": 0.33, "share_of_its_oxygens_on_Hf": 0.5}}, "Si_O_Si_bridges": 43, "oxygens_on_one_Si": 10, "O_O_bonds": 0}, "structure_from_the_learned_potentials": {"cell_angstrom": [10.5, 10.5, 30.0], "elements": "Si O Si Si Si O O O O Si O O Si O O O O O Si O O Si O O Si Si O Si O Si O O O O Si O O Si O Si O O O Si Si O Si Si Si O Si O O O Si O O O O O O O O Si O O O O O Si O O O Hf Hf Hf Hf Hf Hf O Hf O Hf O O O O O Hf Hf O O O O Hf O O O Hf O O O O O Hf O O O O Hf Hf Hf Hf O O O O O O O O Hf O Hf O O O Hf O O O O Hf O O O O Hf O Hf O O Hf O Bi O Ba O Ba Ba Bi O O Bi Bi O O O O O O Ba", "tags": "111101100011101111100011001001100010010001111001001111000110010000110111121221211111212122211222211112121211212212112211112112211122112222221222111111111111111111", "positions_angstrom": [[9.358, 8.48, 12.0], [8.517, 9.835, 11.862], [7.62, 6.501, 13.72], [2.116, 6.962, 9.624], [8.864, 7.868, 6.552], [9.967, 1.484, 12.468], [1.169, 5.642, 9.857], [5.533, 2.681, 6.889], [7.373, 4.471, 6.249], [2.384, 2.802, 9.105], [2.986, 9.359, 12.736], [9.464, 4.154, 10.496], [5.83, 6.596, 11.227], [10.433, 10.126, 8.78], [4.075, 9.692, 10.374], [8.787, 1.209, 10.017], [9.262, 7.8, 10.513], [3.172, 1.622, 9.91], [7.985, 7.388, 9.591], [9.747, 3.645, 5.6], [7.304, 3.575, 8.693], [9.928, 2.061, 5.98], [6.78, 6.001, 12.393], [0.372, 8.871, 12.425], [4.35, 5.27, 9.009], [6.373, 3.944, 7.4], [2.146, 7.596, 11.106], [0.784, 9.171, 7.768], [3.167, 4.187, 8.89], [3.348, 4.553, 17.476], [1.002, 4.286, 12.286], [6.188, 0.344, 5.87], [8.029, 0.079, 7.716], [1.421, 7.861, 8.454], [0.566, 4.414, 10.781], [2.064, 2.247, 7.642], [4.922, 0.519, 8.223], [5.827, 1.066, 12.218], [10.311, 8.581, 6.631], [8.949, 4.845, 6.382], [3.718, 6.763, 9.089], [6.348, 2.32, 15.692], [8.763, 7.546, 13.166], [8.539, 4.492, 9.233], [4.458, 0.624, 9.737], [1.906, 10.106, 7.085], [2.13, 1.106, 6.508], [8.757, 0.918, 11.626], [5.07, 1.144, 6.723], [5.334, 5.141, 7.741], [4.371, 9.099, 11.877], [6.589, 7.27, 14.721], [5.579, 1.339, 10.636], [7.77, 5.813, 9.661], [7.746, 10.481, 6.11], [3.649, 1.097, 5.925], [9.071, 6.394, 5.877], [5.188, 5.303, 10.43], [4.765, 1.824, 13.164], [9.815, 1.931, 7.61], [0.899, 1.515, 5.51], [5.601, 9.966, 12.484], [9.45, 4.824, 7.939], [9.256, 0.728, 8.548], [8.181, 7.773, 8.037], [7.981, 8.925, 5.67], [4.693, 7.522, 11.95], [7.381, 1.528, 12.359], [8.751, 1.072, 5.393], [1.828, 8.151, 12.609], [6.574, 7.777, 10.31], [1.124, 3.022, 10.041], [4.928, 9.991, 15.601], [7.074, 9.222, 24.178], [5.454, 7.673, 19.243], [8.824, 6.638, 23.079], [5.322, 1.386, 23.076], [3.578, 5.004, 20.601], [5.322, 6.635, 23.08], [7.12, 8.783, 18.882], [7.17, 4.819, 20.498], [6.952, 0.962, 18.822], [8.82, 2.128, 18.29], [3.591, 8.556, 19.037], [1.821, 0.017, 24.547], [10.36, 3.272, 19.148], [0.077, 5.229, 22.6], [1.934, 6.385, 20.902], [0.073, 9.224, 24.179], [1.822, 6.636, 23.083], [0.07, 10.478, 22.595], [1.764, 1.125, 20.925], [1.962, 3.804, 20.486], [3.571, 10.473, 22.592], [0.073, 3.972, 24.181], [7.074, 2.499, 22.789], [1.82, 2.822, 24.604], [5.234, 3.818, 20.551], [8.813, 7.533, 19.209], [5.374, 7.515, 17.17], [8.836, 6.354, 20.925], [8.824, 8.073, 24.606], [8.992, 7.761, 17.032], [5.322, 0.014, 24.549], [7.17, 10.256, 20.448], [0.074, 7.755, 22.788], [7.201, 3.434, 18.918], [8.852, 1.031, 20.845], [8.821, 0.015, 24.553], [3.564, 10.194, 20.449], [8.824, 1.387, 23.078], [3.573, 9.222, 24.177], [0.035, 10.26, 20.475], [1.823, 8.076, 24.607], [5.37, 9.169, 20.662], [2.04, 3.612, 17.548], [7.075, 10.472, 22.593], [3.572, 7.748, 22.791], [7.134, 6.215, 18.981], [0.273, 0.86, 18.719], [1.787, 9.109, 20.625], [5.465, 2.279, 19.215], [0.072, 2.506, 22.786], [1.66, 2.283, 19.154], [3.348, 5.739, 18.676], [7.074, 7.749, 22.79], [8.82, 5.264, 24.55], [1.788, 7.567, 19.186], [8.864, 9.014, 20.642], [8.307, 5.278, 14.506], [5.323, 2.822, 24.603], [3.569, 5.221, 22.597], [10.462, 4.8, 20.505], [5.361, 1.148, 20.939], [7.07, 5.223, 22.595], [3.572, 2.499, 22.789], [5.321, 5.264, 24.553], [3.572, 3.971, 24.18], [8.824, 2.823, 24.606], [1.82, 1.388, 23.075], [4.612, 3.591, 17.801], [5.323, 8.073, 24.603], [7.073, 3.97, 24.178], [1.823, 5.265, 24.56], [6.699, 8.882, 16.195], [1.89, 7.257, 13.932], [1.918, 1.913, 12.434], [8.788, 3.872, 20.997], [8.569, 2.622, 14.485], [6.652, 4.928, 16.639], [4.555, 1.525, 15.363], [3.57, 1.213, 18.99], [9.003, 3.398, 16.833], [3.389, 7.461, 15.68], [10.286, 9.479, 16.81], [3.496, 5.313, 16.049], [5.207, 6.393, 20.866], [0.086, 8.792, 18.845], [1.804, 7.52, 17.066], [0.037, 6.178, 18.964], [8.878, 0.52, 16.897], [0.076, 5.489, 16.283]]}, "structure_after_r2SCAN": {"cell_angstrom": [10.5, 10.5, 30.0], "elements": "Si O Si Si Si O O O O Si O O Si O O O O O Si O O Si O O Si Si O Si O Si O O O O Si O O Si O Si O O O Si Si O Si Si Si O Si O O O Si O O O O O O O O Si O O O O O Si O O O Hf Hf Hf Hf Hf Hf O Hf O Hf O O O O O Hf Hf O O O O Hf O O O Hf O O O O O Hf O O O O Hf Hf Hf Hf O O O O O O O O Hf O Hf O O O Hf O O O O Hf O O O O Hf O Hf O O Hf O Bi O Ba O Ba Ba Bi O O Bi Bi O O O O O O Ba", "tags": "111101100011101111100011001001100010010001111001001111000110010000110111121221211111212122211222211112121211212212112211112112211122112222221222111111111111111111", "positions_angstrom": [[9.423, 8.656, 11.866], [8.49, 9.949, 11.782], [7.71, 6.782, 13.6], [2.126, 6.975, 9.622], [8.864, 7.868, 6.552], [9.988, 1.562, 12.433], [1.175, 5.663, 9.881], [5.533, 2.681, 6.889], [7.373, 4.471, 6.249], [2.384, 2.802, 9.105], [3.015, 9.483, 12.677], [9.468, 4.154, 10.491], [5.828, 6.678, 11.195], [10.433, 10.126, 8.78], [4.138, 9.728, 10.348], [8.798, 1.29, 9.985], [9.272, 7.901, 10.43], [3.182, 1.636, 9.913], [7.985, 7.409, 9.579], [9.747, 3.645, 5.6], [7.304, 3.575, 8.693], [9.928, 2.061, 5.98], [6.856, 6.173, 12.33], [0.436, 9.124, 12.204], [4.35, 5.27, 9.009], [6.373, 3.944, 7.4], [2.178, 7.655, 11.076], [0.784, 9.171, 7.768], [3.167, 4.187, 8.89], [3.451, 5.156, 17.214], [0.965, 4.315, 12.305], [6.188, 0.344, 5.87], [8.029, 0.079, 7.716], [1.421, 7.861, 8.454], [0.563, 4.43, 10.791], [2.064, 2.247, 7.642], [4.922, 0.519, 8.223], [5.844, 1.218, 12.183], [10.311, 8.581, 6.631], [8.949, 4.845, 6.382], [3.718, 6.763, 9.089], [6.403, 2.856, 15.502], [8.939, 7.709, 13.054], [8.538, 4.499, 9.236], [4.489, 0.67, 9.736], [1.906, 10.106, 7.085], [2.13, 1.106, 6.508], [8.755, 1.033, 11.604], [5.07, 1.144, 6.723], [5.334, 5.141, 7.741], [4.422, 9.201, 11.868], [6.719, 7.66, 14.532], [5.624, 1.414, 10.581], [7.798, 5.832, 9.679], [7.746, 10.481, 6.11], [3.649, 1.097, 5.925], [9.071, 6.394, 5.877], [5.19, 5.354, 10.438], [4.773, 2.04, 13.05], [9.815, 1.931, 7.61], [0.899, 1.515, 5.51], [5.609, 10.117, 12.48], [9.45, 4.824, 7.939], [9.256, 0.728, 8.548], [8.181, 7.773, 8.037], [7.981, 8.925, 5.67], [4.723, 7.621, 11.948], [7.399, 1.663, 12.336], [8.751, 1.072, 5.393], [1.822, 8.317, 12.517], [6.554, 7.822, 10.228], [1.142, 3.045, 10.057], [5.024, 10.519, 15.503], [7.198, 9.879, 23.882], [5.571, 8.295, 18.972], [8.948, 7.295, 22.783], [5.446, 2.043, 22.78], [3.706, 5.626, 20.322], [5.446, 7.293, 22.784], [7.232, 9.405, 18.553], [7.3, 5.452, 20.228], [7.052, 1.569, 18.535], [8.937, 2.722, 18.084], [3.716, 9.179, 18.772], [1.945, 0.674, 24.251], [10.489, 3.852, 18.933], [0.201, 5.886, 22.303], [2.05, 7.007, 20.616], [0.197, 9.882, 23.882], [1.946, 7.293, 22.787], [0.193, 11.136, 22.298], [1.875, 1.755, 20.621], [2.118, 4.421, 20.178], [3.695, 11.131, 22.296], [0.197, 4.63, 23.884], [7.198, 3.156, 22.492], [1.944, 3.48, 24.308], [5.352, 4.447, 20.284], [8.94, 8.156, 18.913], [5.451, 8.074, 16.901], [8.967, 6.996, 20.626], [8.948, 8.731, 24.309], [9.133, 8.413, 16.735], [5.446, 0.672, 24.253], [7.288, 10.877, 20.152], [0.198, 8.412, 22.492], [7.326, 4.036, 18.685], [8.983, 1.674, 20.5], [8.945, 0.672, 24.257], [3.685, 10.812, 20.162], [8.948, 2.044, 22.782], [3.697, 9.879, 23.881], [0.166, 10.89, 20.186], [1.946, 8.733, 24.311], [5.505, 9.793, 20.379], [2.134, 4.224, 17.244], [7.199, 11.129, 22.297], [3.696, 8.406, 22.495], [7.26, 6.843, 18.701], [0.419, 1.449, 18.384], [1.905, 9.731, 20.346], [5.58, 2.897, 18.961], [0.196, 3.164, 22.489], [1.784, 2.904, 18.86], [3.441, 6.352, 18.395], [7.198, 8.406, 22.493], [8.944, 5.922, 24.254], [1.91, 8.183, 18.908], [8.98, 9.647, 20.337], [8.394, 5.589, 14.406], [5.447, 3.48, 24.306], [3.693, 5.879, 22.301], [10.6, 5.433, 20.225], [5.476, 1.77, 20.655], [7.194, 5.88, 22.298], [3.696, 3.157, 22.493], [5.445, 5.921, 24.256], [3.695, 4.628, 23.884], [8.948, 3.48, 24.31], [1.944, 2.045, 22.778], [4.696, 4.182, 17.569], [5.447, 8.731, 24.307], [7.197, 4.628, 23.882], [1.946, 5.923, 24.263], [6.836, 9.38, 15.939], [1.802, 7.486, 13.867], [1.935, 1.951, 12.451], [8.919, 4.528, 20.74], [8.679, 2.967, 14.372], [6.759, 5.445, 16.446], [4.616, 2.026, 15.276], [3.694, 1.811, 18.692], [9.132, 3.962, 16.627], [3.54, 8.001, 15.454], [10.422, 10.141, 16.553], [3.668, 5.887, 15.79], [5.328, 7.029, 20.576], [0.212, 9.415, 18.564], [1.957, 8.147, 16.808], [0.162, 6.798, 18.673], [8.982, 1.138, 16.613], [0.184, 6.11, 15.921]]}, "run_times": ["melt and quench of 2 cells with the learned potential PET-MAD, 64 runs (162 atoms): 2,281 to 5,493 s each on 4 vCPUs (AMD EPYC, Intel Xeon).", "r²SCAN relaxation, 128 runs (162 atoms): 98 to 1,058 s each on 16 vCPUs (AMD EPYC, Intel Xeon).", "HSE06 single point, 4 runs (162 atoms): 398 to 1,083 s each on 16 vCPUs (AMD EPYC, Intel Xeon)."]}